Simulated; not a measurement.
{"formula": "NaTlNpF6", "space_group": "P-31c", "property": "Mössbauer parameters", "of": {"nucleus": "237Np"}, "method": {"name": "r²SCAN", "program": "dft", "known_error": "In our tests its isomer shifts missed 6 measured ones by 6 mm/s on average, of a range of 92."}, "notes": ["The parameters are for atoms at rest. They are calculated with harder PAW data than usual. Velocities are for the γ ray of 59.54 keV. They are calculated without the U, on the structure and in the magnetic order that r²SCAN+U gave. The coupling is eQVzz, for the ground level's tabulated quadrupole moment Q of +3886 mb (Stone, IAEA, INDC(NDS)-0833, 2021).", "The isomer shift is against NpAl₂, from the density at the nucleus by a straight line that is fitted to the measured shifts of 6 sites. So few sites, of which only one is in a metal, make the known error itself unsure. The one of Np(VI) was missed by 16 mm/s when it was left out of the fit. We haven't compared this nucleus's calculated couplings with measured ones.", "Spin–orbit coupling is left out, which can move the gradients at and beside Tl and Np. In our tests it moved some heavy elements' by next to nothing, and Bi's in Bi₂Se₃ by over half.", "The gradients are those of the magnetic state, whose order, uneven filling of the orbitals or slight distortion can give a site a gradient or an asymmetry that the structure's symmetry forbids.", "The remaining notes are on the crystal's structure and ground state.", "The ground state's moments on neptunium are the spins alone, without the orbital moments that spin–orbit coupling brings. The real moments on neptunium, and their order, may be quite different, or they may vanish.", "With spin–orbit coupling a gap in r²SCAN+U is usually too narrow, so it needn't be nearer the real one than the gap without.", "r²SCAN+U can choose the wrong magnetic order, or give one to a crystal that really has none."], "caution": "The crystal's structure or ground state is in some doubt; see the notes after the results.", "structure": {"cell": {"a": 6.061, "c": 11.339}, "sites": [["Na", "2c", "1/3", "2/3", 0.25], ["Tl", "2b", 0, 0, 0], ["Np", "2d", "2/3", "1/3", 0.25], ["F", "12i", 0.0167, 0.3801, 0.647]], "relaxed_in": "r²SCAN+U (U = 1 eV on Np)", "starting_structure": "a calculated one from the Alexandria database"}, "values": {"sites": {"Np": {"isomer_shift_mm_per_s": -7, "quadrupole_coupling_mm_per_s": null}}}, "ground_state": {"method": "r²SCAN+U", "program": "dft", "energy_above_hull_meV_per_atom": 66, "magnetic_order": "ferromagnetic", "kind_of_order_is_decided_in_this_method": false}, "notes_on_the_results": {"notes": ["At Np the calculation gives a quadrupole coupling eQVzz of +44.98 mm/s, from Vzz = +23.0 along c and η = 0, with Vzz in 10²¹ V/m².", "No quadrupole coupling is given as a value, since the f shell may be partly filled, and this calculation can't be relied on for which of its orbitals are filled.", "No hyperfine field is given, since at Np it usually comes mostly from the 5f electrons' orbital moment, which needs spin–orbit coupling.", "The remaining notes are on the crystal's structure and ground state.", "The magnetic order is undecided, since the lowest states are too close to rank with confidence.", "The electrons with a U may settle in several states, and this is the lowest that a search found in this cell."]}, "run_times": {"this_property": ["r²SCAN single point (18 atoms, 32 k-points, spin-polarised): 41 s on 4 vCPUs (Intel Xeon).", "r²SCAN single point (18 atoms, 144 k-points, spin-polarised): 29 s on 16 vCPUs (Intel Xeon).", "r²SCAN single point with electric field gradients (18 atoms, 144 k-points, spin-polarised, 800 eV cutoff): 58 s on 16 vCPUs (Intel Xeon).", "Together these used 26 vCPU-minutes."]}}